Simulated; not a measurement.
{"formula": "Sc3InO", "space_group": "Pm-3m", "property": "plasma frequency and Fermi velocity", "method": {"name": "r²SCAN", "program": "The DFT code and BoltzTraP2 26.3.1", "known_error": "In our tests on 28 metals, its plasma frequencies missed the measured ones by 13% in the median and were mostly too high, most of all in the magnets Fe and FeSn, at 1.7 and 2.6 times the measured."}, "notes": ["BoltzTraP2 interpolated the bands from 110 irreducible k-points. The sums over the Fermi surface are at 300 K, without spin–orbit coupling. The plasma frequency is Drude's, unscreened. All electrons are taken to have one mean free path λ, which isn't calculated. Correlations that make electrons heavier are left out."], "values": {"plasma_frequency_eV": 3.44, "rms_fermi_velocity_1e5_m_per_s": 3.47, "resistivity_times_mean_free_path_1e-16_ohm_m2": 14.8}, "structure": {"cell": {"a": 4.434}, "sites": [["Sc", "3c", 0, 0.5, 0.5], ["In", "1a", 0, 0, 0], ["O", "1b", 0.5, 0.5, 0.5]], "relaxed_in": "r²SCAN", "starting_structure": "a calculated one, made by putting other elements into a structure from the Materials Project or the Crystallography Open Database and relaxing it with the learned potential PET-OMat"}, "ground_state": {"method": "r²SCAN", "program": "dft", "energy_above_hull_meV_per_atom": 0, "magnetic_order": "none"}, "run_times": {"this_property": ["r²SCAN single point with band energies, 3 runs (5 atoms, 500 k-points): from 5 s (bands at 44 k-points) to 9 s (bands at 320 k-points) on 4 vCPUs (AMD EPYC), summing to 20 s.", "BoltzTraP2, band interpolation and Boltzmann transport, 2 runs (5 atoms, 3 bands): 3 s (44 irreducible k-points) and 4 s (110 irreducible k-points) on 4 vCPUs (AMD EPYC).", "Together these used 1.8 vCPU-minutes."]}}